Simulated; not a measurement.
{"formula": "Nb3CTe3", "space_group": "P2_1/m", "property": "plasma frequency and Fermi velocity", "method": {"name": "r²SCAN", "program": "The DFT code and BoltzTraP2 26.3.1", "known_error": "In our tests on 28 metals, its plasma frequencies missed the measured ones by 13% in the median and were mostly too high, most of all in the magnets Fe and FeSn, at 1.7 and 2.6 times the measured."}, "notes": ["BoltzTraP2 interpolated the bands from 497 irreducible k-points. The sums over the Fermi surface are at 300 K, without spin–orbit coupling. The plasma frequency is Drude's, unscreened. All electrons are taken to have one mean free path λ, which isn't calculated. Correlations that make electrons heavier are left out."], "values": {"plasma_frequency_eV": 2.47, "rms_fermi_velocity_1e5_m_per_s": 3.78, "resistivity_times_mean_free_path_1e-16_ohm_m2": 32.1, "lowest_plasma_frequency_eV": 1.68, "highest_plasma_frequency_eV": 3.26, "resistivity_times_mean_free_path_along_best_axis_1e-16_ohm_m2": 19.6, "resistivity_times_mean_free_path_along_worst_axis_1e-16_ohm_m2": 61.5}, "structure": {"cell": {"a": 7.793, "b": 3.513, "c": 10.85, "beta": 91.89}, "sites": [["Nb", "2e", 0.0809, 0.25, 0.4049], ["Nb", "2e", 0.1212, 0.25, 0.8041], ["Nb", "2e", 0.7131, 0.25, 0.3803], ["C", "2e", 0.1034, 0.25, 0.6045], ["Te", "2e", 0.1355, 0.25, 0.1291], ["Te", "2e", 0.6148, 0.25, 0.6249], ["Te", "2e", 0.6177, 0.25, 0.1314]], "relaxed_in": "r²SCAN", "starting_structure": "a calculated one from the Alexandria database"}, "ground_state": {"method": "r²SCAN", "program": "dft", "energy_above_hull_meV_per_atom": 56, "magnetic_order": "none"}, "notes_on_the_results": {"notes": ["The plasma frequency is 3.26 eV along b, 2.20 at 18° from the normal to the ab plane and 1.68 at 18° from a, with a root mean square of 2.47. On their own k-mesh, these sums have 0.35 states per eV and atom at the Fermi level.", "The resistivity times λ is 19.6 × 10⁻¹⁶ Ω m² along b, 38.2 at 19° from the normal to the ab plane and 61.5 at 19° from a, with a harmonic mean of 32.1."]}, "run_times": {"this_property": ["r²SCAN single point with band energies, 5 runs (14 atoms, 144 k-points): from 16 s (bands at 78 k-points) to 27 s (bands at 320 k-points) on 16 vCPUs (AMD EPYC), summing to 2.0 min.", "BoltzTraP2, band interpolation and Boltzmann transport, 3 runs (14 atoms, 7 bands): from 4 s (78 irreducible k-points) to 5 s (497 irreducible k-points) on 4 vCPUs (AMD EPYC), summing to 13 s.", "Together these used 33 vCPU-minutes."]}}